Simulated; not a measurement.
{"formula": "KZnF3", "space_group": "Pm-3m", "property": "relaxed structure and ground state", "method": {"name": "r²SCAN0", "program": "dft", "in_general": "The crystal is relaxed with density functional theory in a plane-wave PAW code, using r²SCAN0, a hybrid of r²SCAN with a quarter of exact exchange, with spin. DFT starts from a learned potential's guess (PET-MAD or PET-OMat) where that lies near the starting structure, and from the starting structure too where the guess goes far. A few collinear magnetic orders are tried wherever a moment survives, and the relaxation keeps the starting symmetry unless such an order lowers it. All this is at 0 K, for perfectly ordered crystals, without zero-point energy, spin–orbit coupling, a Hubbard U or long-range dispersion forces. Here r²SCAN relaxes each crystal first and searches its magnetic orders. r²SCAN0 then relaxes it again on a coarser k-mesh, and its energy is corrected to the usual mesh by the change that r²SCAN shows between the two. In HSE06, where we tested it, that leaves an error of about 2 meV per atom in an insulator, and up to 20 in a metal. Where both functionals give a crystal no moments and a gap of over 0.15 eV, and r²SCAN shows that the coarser mesh displaces its structure, that is corrected in the same way."}, "structure": {"cell": {"a": 4.025}, "sites": [["K", "1a", 0, 0, 0], ["Zn", "1b", 0.5, 0.5, 0.5], ["F", "3c", 0, 0.5, 0.5]], "relaxed_in": "r²SCAN0", "starting_structure": "a measured one from the Crystallography Open Database", "before_relaxation": {"space_group": "Pm-3m", "cell": {"a": 4.05}, "sites": [["K", "1a", 0, 0, 0], ["Zn", "1b", 0.5, 0.5, 0.5], ["F", "3c", 0, 0.5, 0.5]]}}, "values": {"volume_Å3_per_atom": 13.04, "density_g_per_cm3": 4.11, "formation_energy_eV_per_atom": -2.937, "band_gap_eV": 7.71, "least_direct_gap_eV": 9.57, "magnetic_order": "none"}, "measured": ["Measured at an unlisted temperature: a = 4.050 Å (Wyckoff, The Structure of Crystals, second edition, 1931; COD 5910077). Cells that old were often given in kX units, and so may be 0.2% too short. The relaxed volume is 1.8% smaller."], "notes_on_the_results": {"notes": ["Relaxed KZnF₃: space group Pm-3m, 5 atoms in the primitive cell, 13.04 Å³ per atom, 4.11 g/cm³", "Neighbours: K has 12 F at 2.85 Å [KF₁₂ cuboctahedron]. Zn has 6 F at 2.01 Å [ZnF₆ octahedron]. F has 2 Zn at 2.01 Å (180° apart) and 4 K at 2.85 Å. The shortest K–Zn distance is 3.49 Å.", "Formation energy: −2.937 eV per atom, from bcc K (space group Im-3m), hcp Zn (space group P6_3/mmc) and F₂ molecules.", "Magnetism: no moments.", "r²SCAN had relaxed the crystal to 13.25 Å³ per atom.", "Band gap (r²SCAN0): 7.71 eV, indirect, from R to Γ. The least direct gap is 9.57 eV, at Γ. On this structure r²SCAN's gap is 4.68 eV, and its least direct gap is 6.75 eV."]}, "run_times": {"this_calculation": ["r²SCAN single point, 4 runs (5 atoms): from 1 s (54 k-points) to 2 s (9×9×9 k-mesh) on 4 vCPUs (Intel Xeon), summing to 7 s.", "r²SCAN relaxation (5 atoms, 128 k-points, 4 steps): 3 s on 4 vCPUs (Intel Xeon).", "r²SCAN0 relaxation (5 atoms, 54 k-points, 4 steps): 14 s on 16 vCPUs (Intel Xeon).", "r²SCAN single point with band energies, 2 runs (5 atoms, 128 k-points): 2 s (bands at 45 k-points) and 3 s (bands at 4 k-points) on 4 vCPUs (AMD EPYC).", "r²SCAN0 single point with band energies (5 atoms, 5×5×5 k-mesh, bands at 1 k-point): 7 s on 16 vCPUs (Intel Xeon).", "Together these used 6.6 vCPU-minutes."]}}